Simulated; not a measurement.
{"series": "Films of Al3Ir (space group P6_3/mmc) with diffuse faces", "what_changes": "the face and the current's direction", "about": "These values are gathered from the members' own records, and the series may have further members that aren't given here. A pair of members is compared in the methods that have both. The methods disagree on it if two put it in opposite orders, each by more than any stated margin, and it's otherwise too close to tell if one is within that margin. Signs are counted likewise. A percentage is null where the mean size is within the margin. Agreement between methods doesn't show that they're right.", "quantities": [{"quantity": "the resistivity at 10 nm and 295 K, in µΩ cm", "methods_and_checks": ["Plane-wave PAW DFT, on perfect crystals, each at its functional's own 0 K lattice. Each film or square line is a flawless single crystal at 295 K, with the bulk's bands, and with walls that are assumed to scatter every electron diffusely. Grain boundaries, liners, surface states and confinement are left out, so the narrowest widths only show that model's limit. It's solved in the relaxation-time approximation, in which each state takes the transport time of the nearest patch of the Fermi surface in the bulk's full Boltzmann solution for scattering by phonons. A mean is over 192 evenly spread orientations, as for long grains in series. This model passed its lab check on elemental metals' films. With diffuse faces the main method differed from 16 measured rises in resistivity of thin single-crystal films, of 6 elemental metals and nearly all from one laboratory, by 39% on average (12 too low), where our limit for passing is 50%, and gave about half of the one magnet's. It differed from 12 less certain values by a factor of 1.5 on average. An earlier study of this model missed a stricter limit on more films. Lines are unchecked. No compound has a firm check. The indices count a conventional cell whose a, b and c are 4.27, 4.27 and 7.75 Å. Its lattice has imaginary harmonic phonons at 295 K in PBEsol and RPBE, of up to 3.6i meV. Whether the real crystal keeps this structure wasn't calculated."], "members": [{"member": "(0001), with the current along [11-20]", "r²SCAN": 47.2, "r²SCAN with spin–orbit coupling": 53.9}, {"member": "(0001), with the current at right angles to [11-20]", "r²SCAN": 47.2, "r²SCAN with spin–orbit coupling": 53.9}, {"member": "(10-10), with the current along [-12-10]", "r²SCAN": 46.4, "r²SCAN with spin–orbit coupling": 49.7}, {"member": "(10-10), with the current at right angles to [-12-10]", "r²SCAN": 51.8, "r²SCAN with spin–orbit coupling": 55.2}, {"member": "(11-20), with the current along [1-100]", "r²SCAN": 46.0, "r²SCAN with spin–orbit coupling": 53.5}, {"member": "(11-20), with the current at right angles to [1-100]", "r²SCAN": 53.1, "r²SCAN with spin–orbit coupling": 57.2}, {"member": "(10-11), with the current along [-12-10]", "r²SCAN": 47.1, "r²SCAN with spin–orbit coupling": 51.8}, {"member": "(10-11), with the current at right angles to [-12-10]", "r²SCAN": 50.5, "r²SCAN with spin–orbit coupling": 53.5}], "agreement": {"margin": 0.5, "r²SCAN with spin–orbit coupling against r²SCAN": {"on_each_member's_sign": {"agree": 8, "disagree": 0}, "on_each_pair's_order": {"agree": 18, "disagree": 1, "too_close_to_tell": 9}, "mean_difference": 4.92, "mean_absolute_difference_as_percent_of_the_mean_size": 10.1, "mean_absolute_difference_in_changes_between_members_as_percent_of_their_mean_size": 67.9}}}]}